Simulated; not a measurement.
{"formula": "Ba2Sr2Zn3", "space_group": "R-3m", "property": "Bader charges", "method": {"name": "r²SCAN, with Bader's analysis of the density", "program": "our DFT code", "known_error": "In our tests on over 100 crystals, our DFT code's and VASP's mean charges of an element differed by 0.01 e in the median, and by about 0.3 e at most, in perchlorates, where our DFT code's match a calculation with all the electrons."}, "notes": ["Sites are numbered by element in the order of the structure's list, and are given only where an element's atoms differ by 0.05 e or more.", "A Bader charge is not an oxidation state: in a salt it's usually smaller, and in an alloy it also counts how the atoms share the space.", "Our own script averages the atoms' charges, and gives any maximum of the density on a bond between two like atoms of a non-metal or metalloid to those atoms.", "Electrons between the atoms, as in an electride, count as an atom's unless the density has a maximum there."], "caution": "The crystal's structure or ground state is in some doubt; see the notes after the results.", "structure": {"cell": {"a": 5.588, "c": 28.022}, "sites": [["Ba", "6c", 0, 0, 0.1228], ["Sr", "6c", 0, 0, 0.3715], ["Zn", "3a", 0, 0, 0], ["Zn", "6c", 0, 0, 0.2545]], "relaxed_in": "r²SCAN", "starting_structure": "a calculated one from the Alexandria database"}, "values": {"mean_charges_e": {"Ba": 0.93, "Sr": 1.19, "Zn": -1.42}, "charges_of_unlike_sites_e": {"Zn1": -1.26, "Zn2": -1.49}, "mean_basin_volumes_Å3": {"Ba": 37.7, "Sr": 24.3, "Zn": 42.9}}, "ground_state": {"method": "r²SCAN", "program": "our DFT code", "energy_above_hull_meV_per_atom": 61, "magnetic_order": "ferromagnetic", "kind_of_order_is_decided_in_this_method": false}, "notes_on_the_results": {"notes": ["The remaining notes are on the crystal's structure and ground state.", "The magnetic order is undecided, since the lowest states are too close to rank with confidence. DFT often gives a metal weak moments that the real one lacks, so this one's may not be real."]}, "run_times": {"this_property": ["Our DFT code, r²SCAN single point with Bader charges, 2 runs (7 atoms, 392 k-points, spin-polarised): 50 to 66 s each on 4 vCPUs (AMD EPYC)."]}}